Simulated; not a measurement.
{"formula": "C15H8Br2O3", "space_group": "P-1", "property": "electric field gradients and quadrupole couplings", "method": {"name": "r²SCAN+rVV10", "program": "dft", "known_error": "In our tests on 74 crystals, 83 quadrupole couplings of various elements lay typically 10% from the measured ones, and within 25% four times in five, though small ones can be far off."}, "notes": ["The gradients are for atoms at rest. Vzz is the tensor's principal value of largest size. A coupling is the size of eQVzz/h, for the isotope's tabulated quadrupole moment Q (Stone, IAEA, INDC(NDS)-0833, 2021). A site's number counts its element's sites in the structure's order.", "Our tests had no ²H. Where water or a CH₃, NH₃ or NH₄ group turns, a measured coupling is an average, and can be far smaller.", "The remaining notes are on the crystal's structure and ground state.", "In a crystal of molecules, the gap in r²SCAN+rVV10 was typically 35 to 45% narrower than by G₀W₀ in our tests."], "caution": "Some of these results are doubtful; see the notes after them.", "values": {"sites": {"C1": {"Vzz_1e21_V_per_m2": 2.6, "asymmetry": 0.27}, "C2": {"Vzz_1e21_V_per_m2": -3.71, "asymmetry": 0.44}, "C3": {"Vzz_1e21_V_per_m2": 3.3, "asymmetry": 0.09}, "C4": {"Vzz_1e21_V_per_m2": 2.26, "asymmetry": 0.2}, "C5": {"Vzz_1e21_V_per_m2": 2.65, "asymmetry": 0.28}, "C6": {"Vzz_1e21_V_per_m2": -3.56, "asymmetry": 0.43}, "C7": {"Vzz_1e21_V_per_m2": 2.62, "asymmetry": 0.27}, "C8": {"Vzz_1e21_V_per_m2": 2.16, "asymmetry": 0.51}, "C9": {"Vzz_1e21_V_per_m2": -3.15, "asymmetry": 0.89}, "C10": {"Vzz_1e21_V_per_m2": 3.45, "asymmetry": 0.1}, "C11": {"Vzz_1e21_V_per_m2": 3.71, "asymmetry": 0.2}, "C12": {"Vzz_1e21_V_per_m2": 1.56, "asymmetry": 0.38}, "C13": {"Vzz_1e21_V_per_m2": 3.82, "asymmetry": 0.34}, "C14": {"Vzz_1e21_V_per_m2": 2.34, "asymmetry": 0.18}, "C15": {"Vzz_1e21_V_per_m2": -2.86, "asymmetry": 0.31}, "H1": {"Vzz_1e21_V_per_m2": 2.87, "asymmetry": 0.07, "isotope": "2H", "quadrupole_coupling_size_MHz": 0.198, "highest_NQR_line_MHz": 0.152}, "H2": {"Vzz_1e21_V_per_m2": 2.9, "asymmetry": 0.06, "isotope": "2H", "quadrupole_coupling_size_MHz": 0.201, "highest_NQR_line_MHz": 0.153}, "H3": {"Vzz_1e21_V_per_m2": 2.85, "asymmetry": 0.06, "isotope": "2H", "quadrupole_coupling_size_MHz": 0.197, "highest_NQR_line_MHz": 0.151}, "H4": {"Vzz_1e21_V_per_m2": 2.87, "asymmetry": 0.07, "isotope": "2H", "quadrupole_coupling_size_MHz": 0.198, "highest_NQR_line_MHz": 0.152}, "H5": {"Vzz_1e21_V_per_m2": 2.87, "asymmetry": 0.07, "isotope": "2H", "quadrupole_coupling_size_MHz": 0.198, "highest_NQR_line_MHz": 0.152}, "H6": {"Vzz_1e21_V_per_m2": 2.83, "asymmetry": 0.04, "isotope": "2H", "quadrupole_coupling_size_MHz": 0.195, "highest_NQR_line_MHz": 0.148}, "H7": {"Vzz_1e21_V_per_m2": 2.9, "asymmetry": 0.07, "isotope": "2H", "quadrupole_coupling_size_MHz": 0.2, "highest_NQR_line_MHz": 0.153}, "H8": {"Vzz_1e21_V_per_m2": 2.75, "asymmetry": 0.15, "isotope": "2H", "quadrupole_coupling_size_MHz": 0.19, "highest_NQR_line_MHz": 0.15}, "O1": {"Vzz_1e21_V_per_m2": 15.3, "asymmetry": 0.54, "isotope": "17O", "quadrupole_coupling_size_MHz": 9.5, "highest_NQR_line_MHz": 2.71}, "O2": {"Vzz_1e21_V_per_m2": -14.6, "asymmetry": 0.29, "isotope": "17O", "quadrupole_coupling_size_MHz": 9.07, "highest_NQR_line_MHz": 2.68}, "O3": {"Vzz_1e21_V_per_m2": 13.7, "asymmetry": 0.5, "isotope": "17O", "quadrupole_coupling_size_MHz": 8.48, "highest_NQR_line_MHz": 2.43}, "Br1": {"Vzz_1e21_V_per_m2": 72.6, "asymmetry": 0.14, "Vzz_axis": "towards a neighbouring C", "isotope": "79Br", "quadrupole_coupling_size_MHz": 542, "highest_NQR_line_MHz": 272}, "Br2": {"Vzz_1e21_V_per_m2": 74.3, "asymmetry": 0.07, "Vzz_axis": "towards a neighbouring C", "isotope": "79Br", "quadrupole_coupling_size_MHz": 555, "highest_NQR_line_MHz": 278}}}, "structure": {"cell": {"a": 6.762, "b": 6.786, "c": 14.703, "alpha": 91.71, "beta": 101.79, "gamma": 99.02}, "sites": [["C", "2i", 0.1834, 0.1609, 0.3424], ["C", "2i", 0.2099, 0.2343, 0.2579], ["C", "2i", 0.2065, 0.2953, 0.4184], ["C", "2i", 0.1981, 0.3236, 0.7695], ["C", "2i", 0.213, 0.392, 0.8609], ["C", "2i", 0.229, 0.4671, 0.7066], ["C", "2i", 0.2606, 0.4374, 0.2472], ["C", "2i", 0.2572, 0.501, 0.4097], ["C", "2i", 0.2587, 0.5973, 0.8867], ["C", "2i", 0.2845, 0.5697, 0.3234], ["C", "2i", 0.2694, 0.616, 0.5798], ["C", "2i", 0.2756, 0.6725, 0.7326], ["C", "2i", 0.2862, 0.6545, 0.4866], ["C", "2i", 0.2913, 0.7412, 0.8247], ["C", "2i", 0.3027, 0.7666, 0.6499], ["H", "2i", 0.15, 0.0021, 0.3505], ["H", "2i", 0.165, 0.1658, 0.7483], ["H", "2i", 0.1865, 0.238, 0.4844], ["H", "2i", 0.1902, 0.2866, 0.9132], ["H", "2i", 0.2825, 0.4897, 0.1805], ["H", "2i", 0.3272, 0.7287, 0.3174], ["H", "2i", 0.3292, 0.8987, 0.8464], ["H", "2i", 0.3685, 0.9692, 0.5753], ["O", "2i", 0.2232, 0.4304, 0.6146], ["O", "2i", 0.3315, 0.8358, 0.4716], ["O", "2i", 0.3524, 0.9601, 0.6413], ["Br", "2i", 0.1808, 0.0543, 0.153], ["Br", "2i", 0.2805, 0.6815, 0.0132]], "relaxed_in": "r²SCAN+rVV10", "starting_structure": "a measured one from the Crystallography Open Database"}, "ground_state": {"method": "r²SCAN+rVV10", "program": "dft", "energy_above_hull_meV_per_atom": 283, "magnetic_order": "none"}, "notes_on_the_results": {"notes": ["By Löwdin's projections, Br1's p orbital along the axis of Vzz holds 1.21 electrons, and the two across it 1.94 each on average; Br2's p orbital along the axis of Vzz holds 1.20 electrons, and the two across it 1.95 each on average. These counts move charge from anions to cations, so they compare only between sites with like neighbours, and to about 0.03 electron. In our tests such counts followed large changes of a gradient, but not always those of about 10%.", "Where the asymmetry is near 1, Vzz's sign and axis say little.", "The remaining notes are on the crystal's structure and ground state.", "Its volume ends 7% smaller than in the measured structure from which it began. The calculation leaves out thermal and zero-point expansion."]}, "run_times": {"this_property": ["r²SCAN+rVV10 single point with electric field gradients (56 atoms, 72 k-points): 34 s on 16 vCPUs (AMD EPYC).", "r²SCAN+rVV10 single point (56 atoms, 72 k-points): 48 s on 16 vCPUs (AMD EPYC).", "Together these used 22 vCPU-minutes."]}}